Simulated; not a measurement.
{"formula": "Sr2ZnP2", "space_group": "Cmc2_1", "property": "point defect", "of": {"defect": "Tb on Sr's site", "site": ["Sr", "4a", 0, 0.0348, 0]}, "method": {"name": "r²SCAN+rVV10 supercell at one k-point, searched from several starting structures in PBEsol, corrected for its size, and set against HSE06's band edges, with the 4f electrons of Tb held in the core, as many as Tb³⁺ has", "program": "VASP 6.6.1, with our DFT code for the band edges and the permittivity, and pydefect 0.10.1 for the correction", "known_error": "This sort of defect wasn't checked systematically, but donors' levels deeper than 0.1 eV were 0.4 eV from measured ones on average, and anion vacancies' 0.6 eV; any level at which the 4f shell of Tb gains or loses an electron is missing, and so is any charge that needs one; formation energies were 0.5 eV off for Schottky and Frenkel pairs, nearly all in halides, and a like calculation of neutral oxygen vacancies was 0.8 eV off."}, "notes": ["Charges from +1 to −1 were calculated, in a supercell of 50 atoms whose images lie 11.1 Å apart. There, at one mean-value k-point, away from Γ, VASP relaxed eleven defect structures with PBEsol, and then, with r²SCAN+rVV10, the best at each charge that the defect held. A relaxation stops, often at its first step in the second functional, once it is predicted to gain under 4 meV more in the first or 8 meV in the second, and that gain is counted. One that runs out of steps may have up to 50 meV left. The size correction (after Kumagai and Oba) uses a static permittivity of 14.3 to 18.2 by axis. Of two sites it is on the one that is lowest at a charge of +1, by 0.56 eV in PBEsol. Its other charges were started only there, and on another site its levels may differ.", "Only the nearest neighbours are listed, so longer bonds may be left out.", "The remaining notes are on the crystal's structure and ground state.", "The gap in r²SCAN+rVV10 is typically 20 to 30% too narrow, by our tests."], "caution": "Some of these results are doubtful; see the notes after them.", "values": {"host_band_gap_eV": 1.54, "stable_charges": [1, 0], "transition_levels": [{"charges": "+1/0", "above_valence_band_eV": 1.52, "below_conduction_band_eV": 0.02, "kind": "shallow donor"}], "formation_energy_with_fermi_level_at_valence_band_top_eV": {"+1": -0.44, "0": 1.08}, "formation_energy_with_fermi_level_in_mid_gap_eV": 0.33, "growth_for_these_energies": {"favours_the_defect": "most", "chemical_potentials_from_elements_at_0_K_eV": {"Tb": -2.56, "Sr": -1.53}, "in_equilibrium_with": ["solid Sr₄Zn₅₁ from the Materials Project", "solid SrZn₂P₂ from the Materials Project", "solid TbP from the Materials Project"]}}, "structure": {"cell": {"a": 4.197, "b": 16.093, "c": 7.395}, "sites": [["Sr", "4a", 0, 0.0348, 0], ["Sr", "4a", 0, 0.2064, 0.3281], ["Zn", "4a", 0, 0.4054, 0.1412], ["P", "4a", 0, 0.165, 0.7215], ["P", "4a", 0, 0.4385, 0.7982]], "relaxed_in": "r²SCAN+rVV10", "starting_structure": "a calculated one from the Alexandria database"}, "ground_state": {"method": "r²SCAN+rVV10", "program": "our DFT code", "energy_above_hull_meV_per_atom": 0, "magnetic_order": "none"}, "notes_on_the_results": {"notes": ["Aligned by the mean electrostatic potential, HSE06's valence-band top lies 0.28 eV below r²SCAN+rVV10's, and its conduction-band bottom 0.13 eV above r²SCAN+rVV10's, whose gap is 1.13 eV with the supercell's settings. Unless it is said below, a deep level stays put while those edges move, so its depth changes by that edge's shift.", "The level (+1/0) is shallow: no deeper state of its electron was found by a search that began in PBEsol, and a hydrogen-like model with a calculated band mass of 0.36 free-electron masses binds it by roughly 0.018 eV.", "At a charge of +1, it has 5 P at 2.79 to 2.98 Å and 4 Zn at 3.07 to 3.50 Å, where Sr had 5 P at 2.94 to 3.07 Å and 4 Zn at 3.14 to 3.52 Å.", "The 4f electrons of Tb are held in the core, so any band edge, level or trapping that they would bring is left out. At a charge of −1 the extra electrons spread widely from each of the search's usual starting structures that settled in PBEsol, whose conduction band lies too low. So four distorted starting structures were relaxed again at a k-point where that band lies 0.22 eV higher. None gave a settled structure with those electrons localised in the gap. A DX centre isn't ruled out.", "With the Fermi level at the valence-band top, the formation energy is 3.35 eV at a charge of −1. By these runs that charge is never stable, and in a larger cell the defect may not keep it.", "With the Fermi level less than 0.44 eV above the valence-band top its energy is below zero, so it would form until it had pushed the Fermi level back."]}, "run_times": {"this_property": ["Our DFT code, r²SCAN single point, 2 runs (10 atoms): 15 s (160 k-points) and 18 s (48 k-points) on 4 vCPUs (AMD EPYC).", "Our DFT code, r²SCAN single point with band energies, 2 runs (10 atoms, 48 k-points): 11 s (bands at 8 k-points) and 24 s (bands at 66 k-points) on 4 vCPUs (AMD EPYC).", "Our DFT code, HSE06 single point (10 atoms, 80 k-points): 48 s on 16 vCPUs (AMD EPYC).", "Our DFT code, r²SCAN single point with band energies (10 atoms, 80 k-points, bands at 4 k-points): 19 s on 4 vCPUs (Intel Xeon).", "Our DFT code, r²SCAN DFPT Γ-point phonons, permittivity and Born charges with their ground state (10 atoms, 120 k-points, 540-point k-mesh for the density and further k-points of its own for the field's response): 68 s on 16 vCPUs (AMD EPYC).", "pydefect, finite-size charge corrections, 11 runs: 1 to 3 s each on 4 vCPUs, summing to 23 s.", "Its runs, timed or not, include those on the perfect crystal, and any on an element, but not those behind its hull of competing phases."]}}